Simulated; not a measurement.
{"formula": "C17H16N2", "space_group": "P-1", "property": "point defect", "of": {"defect": "P on N's site", "site": ["N", "2i", 0.1676, 0.8679, 0.1912]}, "method": {"name": "HSE06 supercell at one k-point, with the atoms held where r²SCAN+rVV10 left them after a search in PBEsol, and corrected for its size", "program": "VASP 6.6.1, with our DFT code for the band gap and the permittivities, and pydefect 0.10.1 for the correction"}, "notes": ["Charges from +2 to −2 were calculated, in a supercell of 140 atoms whose images lie 10.4 Å apart. There, at one mean-value k-point, away from Γ, VASP relaxed 17 defect structures with PBEsol, and then, with r²SCAN+rVV10, the best at each charge that the defect held. A relaxation stops, often at its first step in the second functional, once it is predicted to gain under 4 meV more in the first or 8 meV in the second, and that gain is counted. One that runs out of steps may have up to 50 meV left. The size correction (after Kumagai and Oba) uses a static permittivity of 2.7 to 3.6 by axis. Of two sites it is on the one that is lowest at a charge of 0, by 0.22 eV in PBEsol. Its other charges were started only there, and on another site its levels may differ.", "An electron that might trap itself beside it wasn't sought. Only the nearest neighbours are listed, so longer bonds may be left out.", "The remaining notes are on the crystal's structure and ground state.", "In a crystal of molecules, the gap in r²SCAN+rVV10 was typically 35 to 45% narrower than by G₀W₀ in our tests."], "caution": "Some of these results are doubtful; see the notes after them.", "structure": {"cell": {"a": 7.842, "b": 8.358, "c": 9.931, "alpha": 82.32, "beta": 89.11, "gamma": 79.53}, "sites": [["C", "2i", 0.0334, 0.3086, 0.4294], ["C", "2i", 0.0175, 0.754, 0.6836], ["C", "2i", 0.0449, 0.7225, 0.4459], ["C", "2i", 0.1475, 0.848, 0.6713], ["C", "2i", 0.1803, 0.2139, 0.9666], ["C", "2i", 0.1766, 0.8158, 0.4332], ["C", "2i", 0.1972, 0.3761, 0.9703], ["C", "2i", 0.2272, 0.8778, 0.5472], ["C", "2i", 0.2529, 0.9122, 0.0635], ["C", "2i", 0.2574, 0.8536, 0.3002], ["C", "2i", 0.2729, 0.0882, 0.0575], ["C", "2i", 0.3091, 0.4137, 0.0644], ["C", "2i", 0.3867, 0.1259, 0.152], ["C", "2i", 0.4061, 0.289, 0.1527], ["C", "2i", 0.4272, 0.2543, 0.6216], ["C", "2i", 0.4419, 0.8776, 0.3005], ["C", "2i", 0.4367, 0.4236, 0.6601], ["H", "2i", 0.0059, 0.6752, 0.357], ["H", "2i", 0.0454, 0.269, 0.2197], ["H", "2i", 0.0929, 0.1842, 0.8936], ["H", "2i", 0.1351, 0.3816, 0.42], ["H", "2i", 0.1238, 0.4732, 0.8994], ["H", "2i", 0.1869, 0.9009, 0.7569], ["H", "2i", 0.1715, 0.8971, 0.9796], ["H", "2i", 0.3268, 0.9532, 0.5389], ["H", "2i", 0.3223, 0.5402, 0.0673], ["H", "2i", 0.2998, 0.2226, 0.6435], ["H", "2i", 0.3355, 0.5173, 0.6078], ["H", "2i", 0.3805, 0.8334, 0.0564], ["H", "2i", 0.4188, 0.4244, 0.7693], ["H", "2i", 0.4379, 0.542, 0.3667], ["H", "2i", 0.4488, 0.2552, 0.5122], ["H", "2i", 0.4976, 0.3145, 0.2241], ["N", "2i", 0.1676, 0.8679, 0.1912], ["N", "2i", 0.4936, 0.0045, 0.2375]], "relaxed_in": "r²SCAN+rVV10", "starting_structure": "a measured one from the Crystallography Open Database"}, "values": {"host_band_gap_eV": 3.58, "stable_charges": [0], "transition_levels": []}, "ground_state": {"method": "r²SCAN+rVV10", "program": "our DFT code", "energy_above_hull_meV_per_atom": 181, "magnetic_order": "none"}, "notes_on_the_results": {"notes": ["VASP then ran HSE06 on two of the defect's structures and on the perfect cell, with the atoms held. Those are the states that were stable in r²SCAN or might become so, and the hybrid hasn't tested any other charge. The valence-band top is the perfect cell's highest level, moved by r²SCAN's step from its k-point to the true top, and the gap of 3.6 eV is HSE06's by our DFT code.", "The defect is neutral at every Fermi level, with no level found in the gap. No positive state was found to be stable in the gap. No negative state was found to be stable in the gap (though the crossing (0/−1) lies only 0.12 eV inside the conduction band).", "Counting from the valence-band top, the study from r²SCAN+rVV10's energies, in the same gap, has no level in the gap.", "At a charge of 0, it has 2 C at 1.69 to 1.83 Å, where N had 2 C at 1.28 to 1.46 Å, and lies 0.3 Å off the site.", "At a charge of −1, HSE06 leaves a force of 1.1 eV/Å, net of any in the perfect cell, on an atom of a localised state that misses being stable by 0.12 eV, so that state might gain up to some tenths of an eV by relaxing.", "HSE06 often makes so wide a gap too narrow, by a few tenths of an eV or, in the widest, by over 2 eV, so levels may lie further from one edge or both than is given, and one just inside the true gap may be missed.", "The remaining notes are on the crystal's structure and ground state.", "Its volume ends 7% smaller than in the measured structure from which it began. The calculation leaves out thermal and zero-point expansion."], "on_the_method": {"known_error": "This sort of defect wasn't checked systematically, but donors' levels deeper than 0.1 eV were 0.3 eV from measured ones on average, and anion vacancies' 0.5 eV."}}, "run_times": {"this_property": ["Our DFT code, r²SCAN single point, 2 runs (70 atoms): 6 s (18 k-points) and 14 s (64 k-points) on 16 vCPUs (AMD EPYC).", "Our DFT code, r²SCAN single point with band energies, 3 runs (70 atoms): from 12 s (18 k-points, bands at 44 k-points) to 29 s (40 k-points, bands at 4 k-points) on 16 vCPUs, summing to 58 s.", "Our DFT code, HSE06 single point with band energies (70 atoms, 18 k-points, bands at 2 k-points): 5.7 min on 32 vCPUs (Intel Xeon).", "Our DFT code, r²SCAN DFPT Γ-point phonons, permittivity and Born charges with their ground state (70 atoms, 32 k-points, further k-points of its own for the field's response): 5.3 min on 16 vCPUs (Intel Xeon).", "pydefect, finite-size charge corrections, 16 runs: 2 s each on 4 vCPUs, summing to 32 s.", "Its runs, timed or not, include those on the perfect crystal, and the semilocal search for the defect's structures."]}}